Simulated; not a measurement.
{"formula": "LiBiSe2", "space_group": "R-3m", "property": "band gap", "method": {"name": "HSE06, without phonons or spin–orbit coupling, but for the values that name the coupling", "program": "dft", "known_error": "In our tests on 56 compounds of Tl, Pb or Bi, HSE06 without spin–orbit coupling missed the measured gap by 0.5 eV on average, and was usually too wide."}, "notes": ["The change that spin–orbit coupling makes to the gap is from HSE06 made self-consistent with it.", "The gap with the coupling is the one to compare with measurement.", "In our tests on 16 gaps under 4 eV, HSE06 with the coupling was 0.2 eV narrower than measured on average, and it can be 1 eV narrower in an ionic crystal.", "Coordinates of k are in the reciprocal axes of the conventional cell."], "caution": "The crystal's structure or ground state is in some doubt; see the notes after the results.", "values": {"band_gap_eV": 1.57, "gap_type": "direct", "valence_top_at": "zone-boundary point k = (0, 0, 1.5)", "conduction_bottom_at": "zone-boundary point k = (0, 0, 1.5)", "least_direct_gap_eV": 1.57, "band_gap_with_spin_orbit_eV": 0.84, "least_direct_gap_with_spin_orbit_eV": 0.84}, "structure": {"cell": {"a": 4.119, "c": 19.864}, "sites": [["Li", "3a", 0, 0, 0], ["Bi", "3b", 0, 0, 0.5], ["Se", "6c", 0, 0, 0.2542]], "relaxed_in": "r²SCAN", "starting_structure": "a calculated one from the Alexandria database"}, "ground_state": {"method": "r²SCAN", "program": "dft", "energy_above_hull_meV_per_atom": 0, "band_gap_eV": 1.39, "band_gap_with_spin_orbit_eV": 0.68, "magnetic_order": "none"}, "notes_on_the_results": {"notes": ["The remaining notes are on the crystal's structure and ground state.", "Learned potentials relaxed some other structures of this formula and put them higher, and DFT didn't calculate them, so one may still be lower."]}, "run_times": {"this_property": ["HSE06 single point with band energies, 2 runs (4 atoms): 6 s (32 k-points, bands at 1 k-point) and 15 s (196 k-points, bands at 3 k-points) on 16 vCPUs.", "HSE06+SOC single point with band energies (4 atoms, 32 k-points, bands at 1 k-point): 15 s on 16 vCPUs (AMD EPYC).", "Together these used 9.6 vCPU-minutes."]}}